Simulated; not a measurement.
{"formula": "Bi2S2ICl", "space_group": "Pmm2", "property": "Bader charges", "method": {"name": "r²SCAN+rVV10, with Bader's analysis of the density", "program": "our DFT code", "known_error": "In our tests on over 100 crystals, our DFT code's and VASP's mean charges of an element differed by 0.01 e in the median, and by about 0.3 e at most, in perchlorates, where our DFT code's match a calculation with all the electrons."}, "notes": ["Sites are numbered by element in the order of the structure's list, and are given only where an element's atoms differ by 0.05 e or more.", "A Bader charge is not an oxidation state: in a salt it's usually smaller, and in an alloy it also counts how the atoms share the space.", "Our own script averages the atoms' charges, and gives any maximum of the density on a bond between two like atoms of a non-metal or metalloid to those atoms.", "The values leave out spin–orbit coupling.", "The remaining notes are on the crystal's structure and ground state.", "Without spin–orbit coupling, the gap in r²SCAN+rVV10 of a compound of Pb, Bi or Po can be far wider than the real one, as it is in PbTe and Bi₂Te₃.", "With spin–orbit coupling a gap in r²SCAN+rVV10 is usually too narrow, so it needn't be nearer the real one than the gap without."], "caution": "The crystal's structure or ground state is in some doubt; see the notes after the results.", "structure": {"cell": {"a": 4.15, "b": 5.547, "c": 8.172}, "sites": [["Bi", "1a", 0, 0, 0], ["Bi", "1d", 0.5, 0.5, 0.2837], ["S", "1b", 0, 0.5, 0.0519], ["S", "1c", 0.5, 0, 0.231], ["I", "1b", 0, 0.5, 0.5613], ["Cl", "1c", 0.5, 0, 0.774]], "relaxed_in": "r²SCAN+rVV10", "starting_structure": "a calculated one, made by putting other elements into a structure from the Materials Project or the Crystallography Open Database and relaxing it with the learned potential PET-OMat"}, "values": {"mean_charges_e": {"Bi": 1.43, "S": -0.93, "I": -0.37, "Cl": -0.63}, "charges_of_unlike_sites_e": {"Bi1": 1.52, "Bi2": 1.34}, "mean_basin_volumes_Å3": {"Bi": 22.2, "S": 30.6, "I": 48.0, "Cl": 33.5}}, "ground_state": {"method": "r²SCAN+rVV10", "program": "our DFT code", "energy_above_hull_meV_per_atom": 57, "magnetic_order": "none"}, "notes_on_the_results": {"notes": ["The remaining notes are on the crystal's structure and ground state.", "The crystal's relaxation moved far from the starting structure."]}, "run_times": {"this_property": ["Our DFT code, r²SCAN+rVV10 single point with Bader charges (6 atoms, 210 k-points): 10 s on 4 vCPUs (AMD EPYC)."]}}